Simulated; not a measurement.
{"formula": "ZrMo2", "space_group": "P6_3/mmc", "property": "Bader charges", "method": {"name": "r²SCAN, with Bader's analysis of the density", "program": "our DFT code", "known_error": "In our tests on over 100 crystals, our DFT code's and VASP's mean charges of an element differed by 0.01 e in the median, and by about 0.3 e at most, in perchlorates, where our DFT code's match a calculation with all the electrons."}, "notes": ["A Bader charge is not an oxidation state: in a salt it's usually smaller, and in an alloy it also counts how the atoms share the space.", "Our own script averages the atoms' charges, and gives any maximum of the density on a bond between two like atoms of a non-metal or metalloid to those atoms.", "Electrons between the atoms, as in an electride, count as an atom's unless the density has a maximum there."], "structure": {"cell": {"a": 5.418, "c": 8.624}, "sites": [["Zr", "4f", "1/3", "2/3", 0.0599], ["Mo", "2a", 0, 0, 0], ["Mo", "6h", 0.8308, 0.6616, 0.25]], "relaxed_in": "r²SCAN", "starting_structure": "a calculated one from the Open Quantum Materials Database"}, "values": {"mean_charges_e": {"Zr": 1.43, "Mo": -0.71}, "mean_basin_volumes_Å3": {"Zr": 14.9, "Mo": 20.0}}, "ground_state": {"method": "r²SCAN", "program": "our DFT code", "energy_above_hull_meV_per_atom": 26, "magnetic_order": "none"}, "notes_on_the_results": {"notes": ["The remaining notes are on the crystal's structure and ground state.", "The crystal lies 26 meV per atom above another structure of this formula, a measured one (COD 1522745) in space group Fd-3m."]}, "run_times": {"this_property": ["Our DFT code, r²SCAN single point with Bader charges (12 atoms, 486 k-points): 42 s on 4 vCPUs (Intel Xeon)."]}}